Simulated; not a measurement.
{"formula": "Pt4SnSi", "space_group": "R-3m", "property": "Bader charges", "method": {"name": "r²SCAN, with Bader's analysis of the density", "program": "our DFT code", "known_error": "In our tests on over 100 crystals, our DFT code's and VASP's mean charges of an element differed by 0.01 e in the median, and by about 0.3 e at most, in perchlorates, where our DFT code's match a calculation with all the electrons."}, "notes": ["Sites are numbered by element in the order of the structure's list, and are given only where an element's atoms differ by 0.05 e or more.", "A Bader charge is not an oxidation state: in a salt it's usually smaller, and in an alloy it also counts how the atoms share the space.", "Our own script averages the atoms' charges, and gives any maximum of the density on a bond between two like atoms of a non-metal or metalloid to those atoms.", "Electrons between the atoms, as in an electride, count as an atom's unless the density has a maximum there.", "The values leave out spin–orbit coupling."], "values": {"mean_charges_e": {"Pt": -0.69, "Sn": 0.99, "Si": 1.78}, "charges_of_unlike_sites_e": {"Pt1": -0.58, "Pt2": -0.81}, "mean_basin_volumes_Å3": {"Pt": 19.9, "Sn": 16.0, "Si": 7.0}}, "structure": {"cell": {"a": 4.062, "c": 21.55}, "sites": [["Pt", "6c", 0, 0, 0.2035], ["Pt", "6c", 0, 0, 0.39], ["Sn", "3a", 0, 0, 0], ["Si", "3b", 0, 0, 0.5]], "relaxed_in": "r²SCAN", "starting_structure": "a calculated one from the Alexandria database"}, "ground_state": {"method": "r²SCAN", "program": "our DFT code", "energy_above_hull_meV_per_atom": 68, "magnetic_order": "none"}, "notes_on_the_results": {"notes": ["The remaining notes are on the crystal's structure and ground state.", "The crystal's relaxation began in space group C2/c with 12 atoms in the primitive cell, and ended within 0.03 Å of the higher symmetry of space group R-3m."]}, "run_times": {"this_property": ["Our DFT code, r²SCAN single point with Bader charges (6 atoms, 864 k-points): 56 s on 4 vCPUs (Intel Xeon)."]}}